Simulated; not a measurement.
{"fragment": "PH2", "formula": "PH2", "face": "Rh(211)", "about": "Part of a network of reactions for the thermal atomic layer deposition of Rh on itself. The slab was cut from the crystal at rev-vdW-DF2's lattice (a = 3.811 Å), and is 8.4 Å thick, with its lowest 50% of atoms held. It has (111) terraces three atoms wide, between (100) steps. In rev-vdW-DF2's tests of this slab with Cl, CO and an adatom, a finer k-mesh than the energies' moved an energy of adsorption by up to 0.02 eV (1.3%), a wider cell (where the site was the same) by 0.006 eV (0.4%), and more held layers by 0.03 eV (1.7%), where the percentages are of those energies' mean size. The clean slab has no moment in rev-vdW-DF2, but r²SCAN+rVV10 has a magnetic state that is 2 meV an atom lower, which isn't used.", "method": "Plane-wave PAW DFT. rev-vdW-DF2 made the structures and vibrations, from starts that learned potentials proposed, and r²SCAN+rVV10, optB88-vdW and RPBE are single points on those structures. optB88-vdW is close kin to rev-vdW-DF2, so their agreement shows little, and RPBE has no dispersion, so it binds large fragments too weakly. A star marks what is adsorbed. Each fragment is alone in its cell on a clean face, where a film that grows is crowded and rough. Energies are electronic, with no zero-point energy unless they say so. The slab is Rh72, with its lowest 36 atoms held, in a cell of 1.07 nm² by 25 Å, with a dipole correction. Its k-mesh is 2×2 shifted for structures and 3×3 for energies, which are extrapolated from a Gaussian smearing of 0.2 eV. Each energy had a search for lower electronic states. rev-vdW-DF2's also tested for a magnet, and the other methods have spin only where it found one. Free molecules and solids were relaxed in rev-vdW-DF2 too, in cells and meshes of their own, and each method has one cutoff for them and the slab. Atoms count as bonded within 1.22 times the sum of their covalent radii plus 0.1 Å, and hollows of different stacking aren't told apart. Wavenumbers are with the slab held still, so by the reduced mass the stretch of a bond to one of its atoms is too low, by up to about half where that atom is much the lighter.", "search": "The learned potential PET-MAD relaxed 32 starts, which were made by docking it at random sites. It then tried 16 changes to the lowest. Another learned potential relaxed 96 more starts. DFT relaxed 6 of the proposed structures.", "known_errors": ["Against 9 binding energies of H, O and small molecules on Ru, Rh and Ir, derived from measurements, the mean absolute error was 0.33 eV (29% of the mean size) in rev-vdW-DF2, 0.49 (43%) in r²SCAN+rVV10, 0.33 (29%) in optB88-vdW and 0.29 (25%) in RPBE. In rev-vdW-DF2, all of them were too strong. RPBE's error is mostly that of NH₃ and two alkanes, which it binds too weakly or not at all. In rev-vdW-DF2, 7 differences between them of over 0.2 eV (0.61 on average) were 25% off, and 100% had the right sign. So rev-vdW-DF2 missed our pass mark (0.2 eV and 25%, with differences under 50% off and 85% right in sign). Trends between faces are barely tested. No measured case had a halogen, a precursor or a large ligand, or was on Mo or a compound.", "A random 75 early fragments were searched again, about three times as hard and from another seed. In rev-vdW-DF2 that found a state over 0.1 eV lower (3% of a mean formation energy) in 6 of them, by at most 0.8 eV. The larger ones among them had had about 50 to 65 starts on PET-MAD, where later ones have 112."], "first_starts_that_became_something_else_on_PET-MAD": {"2 H* + P*": 13, "PH* + H*": 7}, "formation_energy_eV": {"reaction": "PH3(g) → PH2* + 0.5 H2(g)", "rev-vdW-DF2": -2.11, "r²SCAN+rVV10": -2.35, "optB88-vdW": -2.07, "RPBE": -1.63, "range": "0.72 eV, 35% of their mean size (0.28 eV without RPBE)", "signs": "agree"}, "in_rev-vdW-DF2": {"bonded": "P to 2 Rh", "bonds_to_the_slab_Å": {"P1–Rh(s)": [2.26, 2.26]}, "own_bonds_Å": {"P1–H2": 1.42, "P1–H3": 1.42}, "bader_charge_e": 0.13, "bader_charges_e": {"P1": 1.01, "H2": -0.44, "H3": -0.44}, "work_function_eV": {"clean": 5.15, "with_it": 4.9}, "d_band_centre_of_the_bonded_atoms_when_clean_eV": -1.6, "largest_move_of_a_slab_atom_Å": 0.06, "wavenumbers_cm-1": "39 232 333 452 466 496 1064 2312 2328", "poses_and_their_eV_above_it_on_the_structures_mesh": [["P to 2 Rh", 0.0], ["P to 2 Rh", 0.05], ["P to 3 Rh", 0.28]], "structure_Å": "P1 0.00 0.00 1.82; H2 0.78 0.95 2.55; H3 -0.59 -0.72 2.90; Rh(s) -1.24 0.64 0.05; Rh(s) 0.88 -1.09 0.05"}, "doubts": ["Some of these results are doubtful; see the notes after them."], "notes_on_the_results": {"doubts": ["In DFT 1 of its 6 starts didn't stay whole, and the lowest of those became PH* + H*, so this minimum may be a high and short-lived one, whose energy is no guide to how strongly the face binds it."]}, "run_times": ["a search for a fragment's poses with the learned potential PET-MAD (75 atoms): 292 s on 16 vCPUs (Intel Xeon).", "relaxations with a learned potential, and not DFT (75 atoms): 13 s on one shared H100.", "rev-vdW-DF2 relaxation of a slab, 7 runs (72 to 75 atoms): 34 to 408 s each on 16 vCPUs (AMD EPYC, Intel Xeon).", "rev-vdW-DF2 single point on a slab, with a search for lower electronic states, 3 runs (72 to 75 atoms): 25 to 363 s each on 16 vCPUs (AMD EPYC).", "r²SCAN+rVV10 single point on a slab, with a search for lower electronic states, 2 runs (72 to 75 atoms): 122 to 165 s each on 16 vCPUs (AMD EPYC).", "optB88-vdW single point on a slab, with a search for lower electronic states, 2 runs (72 to 75 atoms): 38 to 83 s each on 16 vCPUs (AMD EPYC).", "RPBE single point on a slab, with a search for lower electronic states, 2 runs (72 to 75 atoms): 29 to 50 s each on 16 vCPUs (AMD EPYC).", "rev-vdW-DF2 force constants of an adsorbate by finite differences in the DFT code (75 atoms): 764 s on 16 vCPUs (Intel Xeon)."]}